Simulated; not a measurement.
{"series": "on several surfaces: HfI₄ binds at X–H and loses I as HI", "what_changes": "the surface", "about": "These values are gathered from the members' own records, and the series may have further members that aren't given here. A pair of members is compared in the methods that have both. The methods disagree on it if two put it in opposite orders, each by more than any stated margin, and it's otherwise too close to tell if one is within that margin. Signs are counted likewise. A percentage is null where the mean size is within the margin. Agreement between methods doesn't show that they're right.", "quantities": [{"quantity": "the barrier from the lowest earlier minimum on the surface to the saddle, in eV", "methods_and_checks": [{"for": ["Si(100)-(2×1), with one H on each dimer atom"], "about": "Plane-wave PAW DFT on slabs in the DFT code, with no zero-point terms. A learned potential proposed the structures, r²SCAN+rVV10 converged them, and any other method is a single point on those. This sort of step hasn't been checked against measurements. Where 17 of our saddles' energies from the gas were set against experiments, mostly for small molecules on silicon and metals, r²SCAN+rVV10 was off by 0.38 eV on average (70% of their mean size), and too low in 16. On the same structures the error was 0.30 eV (55%) in rev-vdW-DF2, 0.28 eV (51%) in RPBE. RPBE has no dispersion term, so can put a state that dispersion binds, as it does a large adsorbed molecule, far too high. The methods' agreement is therefore also counted without it."}, {"for": ["hydroxylated monoclinic HfO₂(-111), with 2.3 terminal OH and 2.3 bridging OH per nm²", "hydroxylated α-Al₂O₃(0001), with 15.3 bridging OH per nm²", "α-cristobalite SiO₂(101) with 4.9 single silanols per nm²", "β-Si₃N₄(0001) with 6.0 NH₂ and 6.0 NH per nm²"], "about": "Plane-wave PAW DFT on slabs in the DFT code, with no zero-point terms. A learned potential proposed the structures, r²SCAN+rVV10 converged them, and any other method is a single point on those. This sort of step missed our check against measurements. Against 4 measured apparent activation energies, of silanes with silica's OH and of water with Al–CH₃, with zero-point terms added, r²SCAN+rVV10 was off by 0.27 eV on average (31% of their mean size), and too low in 2. On the same structures the error was 0.26 eV (30%) in HSE06-D3(BJ), 0.28 eV (33%) in rev-vdW-DF2, 0.48 eV (56%) in RPBE. Of 5 differences over 0.3 eV between those cases, r²SCAN+rVV10 had the right sign in 3, and was off by 0.45 eV (55%) on average. One reference was measured in supercritical CO₂, and one is our slope through two measured rates. No barrier of a metal precursor, or on a nitride, was checked. As a rough test of energies, one molecule's ligand exchanges in r²SCAN+rVV10 released this share of a whole cycle's measured heat, which includes the film's condensation: 72% for Al₂O₃. RPBE has no dispersion term, so can put a state that dispersion binds, as it does a large adsorbed molecule, far too high. The methods' agreement is therefore also counted without it."}], "members": [{"member": "Si(100)-(2×1), with one H on each dimer atom", "r²SCAN+rVV10": 1.72, "HSE06-D3(BJ)": 1.49, "rev-vdW-DF2": 1.64, "RPBE": 2.17, "ωB97M-V": 1.73}, {"member": "hydroxylated monoclinic HfO₂(-111), with 2.3 terminal OH and 2.3 bridging OH per nm²", "note": "Its value was withheld."}, {"member": "hydroxylated α-Al₂O₃(0001), with 15.3 bridging OH per nm²", "note": "Its value was withheld."}, {"member": "α-cristobalite SiO₂(101) with 4.9 single silanols per nm²", "note": "Its own record lists a doubt.", "r²SCAN+rVV10": 0.46, "HSE06-D3(BJ)": 0.49, "rev-vdW-DF2": 0.47, "RPBE": 0.87, "ωB97M-V": 0.51}, {"member": "β-Si₃N₄(0001) with 6.0 NH₂ and 6.0 NH per nm²", "note": "Its own record lists a doubt. A deeper minimum, in which a bond had already parted, isn't counted. Its largest rise ends at a product far above its lowest.", "r²SCAN+rVV10": 0.5, "HSE06-D3(BJ)": 0.47, "rev-vdW-DF2": 0.48, "RPBE": 0.71, "ωB97M-V": 0.57}], "agreement": {"margin": 0.03, "all methods but RPBE": {"on_each_member's_sign": {"agree": 3, "disagree": 0}, "on_each_pair's_order": {"agree": 2, "disagree": 0, "too_close_to_tell": 1}}, "all methods": {"on_each_member's_sign": {"agree": 3, "disagree": 0}, "on_each_pair's_order": {"agree": 2, "disagree": 1}}, "HSE06-D3(BJ) against r²SCAN+rVV10": {"on_each_member's_sign": {"agree": 3, "disagree": 0}, "on_each_pair's_order": {"agree": 2, "disagree": 0, "too_close_to_tell": 1}, "mean_difference": -0.0767, "mean_absolute_difference_as_percent_of_the_mean_size": 10.8, "mean_absolute_difference_in_changes_between_members_as_percent_of_their_mean_size": 20.6}, "rev-vdW-DF2 against r²SCAN+rVV10": {"on_each_member's_sign": {"agree": 3, "disagree": 0}, "on_each_pair's_order": {"agree": 2, "disagree": 0, "too_close_to_tell": 1}, "mean_difference": -0.03, "mean_absolute_difference_as_percent_of_the_mean_size": 4.1, "mean_absolute_difference_in_changes_between_members_as_percent_of_their_mean_size": 7.1}, "ωB97M-V against r²SCAN+rVV10": {"on_each_member's_sign": {"agree": 3, "disagree": 0}, "on_each_pair's_order": {"agree": 3, "disagree": 0}, "mean_difference": 0.0433, "mean_absolute_difference_as_percent_of_the_mean_size": 4.9, "mean_absolute_difference_in_changes_between_members_as_percent_of_their_mean_size": 4.8}, "RPBE against r²SCAN+rVV10": {"on_each_member's_sign": {"agree": 3, "disagree": 0}, "on_each_pair's_order": {"agree": 2, "disagree": 1}, "mean_difference": 0.357, "mean_absolute_difference_as_percent_of_the_mean_size": 39.9, "mean_absolute_difference_in_changes_between_members_as_percent_of_their_mean_size": 19.0}}}, {"quantity": "the largest rise on the whole way from the reactants to the products, any desorption included, in eV", "methods_and_checks": [{"for": ["Si(100)-(2×1), with one H on each dimer atom"], "about": "Plane-wave PAW DFT on slabs in the DFT code, with no zero-point terms. A learned potential proposed the structures, r²SCAN+rVV10 converged them, and any other method is a single point on those. This sort of step hasn't been checked against measurements. Where 17 of our saddles' energies from the gas were set against experiments, mostly for small molecules on silicon and metals, r²SCAN+rVV10 was off by 0.38 eV on average (70% of their mean size), and too low in 16. On the same structures the error was 0.30 eV (55%) in rev-vdW-DF2, 0.28 eV (51%) in RPBE. RPBE has no dispersion term, so can put a state that dispersion binds, as it does a large adsorbed molecule, far too high. The methods' agreement is therefore also counted without it."}, {"for": ["hydroxylated monoclinic HfO₂(-111), with 2.3 terminal OH and 2.3 bridging OH per nm²", "hydroxylated α-Al₂O₃(0001), with 15.3 bridging OH per nm²", "α-cristobalite SiO₂(101) with 4.9 single silanols per nm²", "β-Si₃N₄(0001) with 6.0 NH₂ and 6.0 NH per nm²"], "about": "Plane-wave PAW DFT on slabs in the DFT code, with no zero-point terms. A learned potential proposed the structures, r²SCAN+rVV10 converged them, and any other method is a single point on those. This sort of step missed our check against measurements. Against 4 measured apparent activation energies, of silanes with silica's OH and of water with Al–CH₃, with zero-point terms added, r²SCAN+rVV10 was off by 0.27 eV on average (31% of their mean size), and too low in 2. On the same structures the error was 0.26 eV (30%) in HSE06-D3(BJ), 0.28 eV (33%) in rev-vdW-DF2, 0.48 eV (56%) in RPBE. Of 5 differences over 0.3 eV between those cases, r²SCAN+rVV10 had the right sign in 3, and was off by 0.45 eV (55%) on average. One reference was measured in supercritical CO₂, and one is our slope through two measured rates. No barrier of a metal precursor, or on a nitride, was checked. As a rough test of energies, one molecule's ligand exchanges in r²SCAN+rVV10 released this share of a whole cycle's measured heat, which includes the film's condensation: 72% for Al₂O₃. RPBE has no dispersion term, so can put a state that dispersion binds, as it does a large adsorbed molecule, far too high. The methods' agreement is therefore also counted without it."}], "members": [{"member": "Si(100)-(2×1), with one H on each dimer atom", "r²SCAN+rVV10": 1.73, "HSE06-D3(BJ)": 1.7, "rev-vdW-DF2": 1.64, "RPBE": 2.54, "ωB97M-V": 1.77}, {"member": "hydroxylated monoclinic HfO₂(-111), with 2.3 terminal OH and 2.3 bridging OH per nm²", "note": "Its own record lists a doubt. Its largest rise ends at a product far above its lowest.", "r²SCAN+rVV10": 1.35, "HSE06-D3(BJ)": 1.63, "rev-vdW-DF2": 1.08, "ωB97M-V": 1.44}, {"member": "hydroxylated α-Al₂O₃(0001), with 15.3 bridging OH per nm²", "note": "Its value was withheld."}, {"member": "α-cristobalite SiO₂(101) with 4.9 single silanols per nm²", "note": "Its own record lists a doubt.", "r²SCAN+rVV10": 0.7, "HSE06-D3(BJ)": 0.8, "rev-vdW-DF2": 0.53, "RPBE": 1.05, "ωB97M-V": 0.7}, {"member": "β-Si₃N₄(0001) with 6.0 NH₂ and 6.0 NH per nm²", "note": "Its own record lists a doubt. A deeper minimum, in which a bond had already parted, isn't counted. Its largest rise ends at a product far above its lowest.", "r²SCAN+rVV10": 1.03, "HSE06-D3(BJ)": 1.2, "rev-vdW-DF2": 0.97, "RPBE": 1.04, "ωB97M-V": 0.85}], "agreement": {"margin": 0.03, "all methods but RPBE": {"on_each_member's_sign": {"agree": 4, "disagree": 0}, "on_each_pair's_order": {"agree": 6, "disagree": 0}}, "all methods": {"on_each_member's_sign": {"agree": 4, "disagree": 0}, "on_each_pair's_order": {"agree": 5, "disagree": 0, "too_close_to_tell": 1}}, "HSE06-D3(BJ) against r²SCAN+rVV10": {"on_each_member's_sign": {"agree": 4, "disagree": 0}, "on_each_pair's_order": {"agree": 6, "disagree": 0}, "mean_difference": 0.13, "mean_absolute_difference_as_percent_of_the_mean_size": 12.1, "mean_absolute_difference_in_changes_between_members_as_percent_of_their_mean_size": 29.3}, "rev-vdW-DF2 against r²SCAN+rVV10": {"on_each_member's_sign": {"agree": 4, "disagree": 0}, "on_each_pair's_order": {"agree": 6, "disagree": 0}, "mean_difference": -0.148, "mean_absolute_difference_as_percent_of_the_mean_size": 12.3, "mean_absolute_difference_in_changes_between_members_as_percent_of_their_mean_size": 20.8}, "ωB97M-V against r²SCAN+rVV10": {"on_each_member's_sign": {"agree": 4, "disagree": 0}, "on_each_pair's_order": {"agree": 6, "disagree": 0}, "mean_difference": -0.0125, "mean_absolute_difference_as_percent_of_the_mean_size": 6.4, "mean_absolute_difference_in_changes_between_members_as_percent_of_their_mean_size": 24.9}, "RPBE against r²SCAN+rVV10": {"on_each_member's_sign": {"agree": 3, "disagree": 0}, "on_each_pair's_order": {"agree": 2, "disagree": 0, "too_close_to_tell": 1}, "mean_difference": 0.39, "mean_absolute_difference_as_percent_of_the_mean_size": 33.8, "mean_absolute_difference_in_changes_between_members_as_percent_of_their_mean_size": 77.7}}}, {"quantity": "the saddle's energy from the gas, in eV", "methods_and_checks": [{"for": ["Si(100)-(2×1), with one H on each dimer atom"], "about": "Plane-wave PAW DFT on slabs in the DFT code, with no zero-point terms. A learned potential proposed the structures, r²SCAN+rVV10 converged them, and any other method is a single point on those. This sort of step hasn't been checked against measurements. Where 17 of our saddles' energies from the gas were set against experiments, mostly for small molecules on silicon and metals, r²SCAN+rVV10 was off by 0.38 eV on average (70% of their mean size), and too low in 16. On the same structures the error was 0.30 eV (55%) in rev-vdW-DF2, 0.28 eV (51%) in RPBE. RPBE has no dispersion term, so can put a state that dispersion binds, as it does a large adsorbed molecule, far too high. The methods' agreement is therefore also counted without it."}, {"for": ["hydroxylated monoclinic HfO₂(-111), with 2.3 terminal OH and 2.3 bridging OH per nm²", "hydroxylated α-Al₂O₃(0001), with 15.3 bridging OH per nm²", "α-cristobalite SiO₂(101) with 4.9 single silanols per nm²", "β-Si₃N₄(0001) with 6.0 NH₂ and 6.0 NH per nm²"], "about": "Plane-wave PAW DFT on slabs in the DFT code, with no zero-point terms. A learned potential proposed the structures, r²SCAN+rVV10 converged them, and any other method is a single point on those. This sort of step missed our check against measurements. Against 4 measured apparent activation energies, of silanes with silica's OH and of water with Al–CH₃, with zero-point terms added, r²SCAN+rVV10 was off by 0.27 eV on average (31% of their mean size), and too low in 2. On the same structures the error was 0.26 eV (30%) in HSE06-D3(BJ), 0.28 eV (33%) in rev-vdW-DF2, 0.48 eV (56%) in RPBE. Of 5 differences over 0.3 eV between those cases, r²SCAN+rVV10 had the right sign in 3, and was off by 0.45 eV (55%) on average. One reference was measured in supercritical CO₂, and one is our slope through two measured rates. No barrier of a metal precursor, or on a nitride, was checked. As a rough test of energies, one molecule's ligand exchanges in r²SCAN+rVV10 released this share of a whole cycle's measured heat, which includes the film's condensation: 72% for Al₂O₃. RPBE has no dispersion term, so can put a state that dispersion binds, as it does a large adsorbed molecule, far too high. The methods' agreement is therefore also counted without it."}], "members": [{"member": "Si(100)-(2×1), with one H on each dimer atom", "r²SCAN+rVV10": 1.26, "HSE06-D3(BJ)": 0.65, "rev-vdW-DF2": 1.18, "RPBE": 2.54, "ωB97M-V": 1.11}, {"member": "hydroxylated monoclinic HfO₂(-111), with 2.3 terminal OH and 2.3 bridging OH per nm²", "note": "Its value was withheld."}, {"member": "hydroxylated α-Al₂O₃(0001), with 15.3 bridging OH per nm²", "note": "Its value was withheld."}, {"member": "α-cristobalite SiO₂(101) with 4.9 single silanols per nm²", "note": "Its own record lists a doubt.", "r²SCAN+rVV10": -0.59, "HSE06-D3(BJ)": -0.82, "rev-vdW-DF2": -0.39, "RPBE": 1.05, "ωB97M-V": -0.66}, {"member": "β-Si₃N₄(0001) with 6.0 NH₂ and 6.0 NH per nm²", "note": "Its own record lists a doubt. A deeper minimum, in which a bond had already parted, isn't counted. Its largest rise ends at a product far above its lowest.", "r²SCAN+rVV10": -0.69, "HSE06-D3(BJ)": -1.21, "rev-vdW-DF2": -0.5, "RPBE": 1.04, "ωB97M-V": -0.78}], "agreement": {"margin": 0.03, "all methods but RPBE": {"on_each_member's_sign": {"agree": 3, "disagree": 0}, "on_each_pair's_order": {"agree": 3, "disagree": 0}}, "all methods": {"on_each_member's_sign": {"agree": 1, "disagree": 2}, "on_each_pair's_order": {"agree": 2, "disagree": 0, "too_close_to_tell": 1}}, "HSE06-D3(BJ) against r²SCAN+rVV10": {"on_each_member's_sign": {"agree": 3, "disagree": 0}, "on_each_pair's_order": {"agree": 3, "disagree": 0}, "mean_difference": -0.453, "mean_absolute_difference_as_percent_of_the_mean_size": 53.5, "mean_absolute_difference_in_changes_between_members_as_percent_of_their_mean_size": 19.5}, "rev-vdW-DF2 against r²SCAN+rVV10": {"on_each_member's_sign": {"agree": 3, "disagree": 0}, "on_each_pair's_order": {"agree": 3, "disagree": 0}, "mean_difference": 0.103, "mean_absolute_difference_as_percent_of_the_mean_size": 18.5, "mean_absolute_difference_in_changes_between_members_as_percent_of_their_mean_size": 14.4}, "ωB97M-V against r²SCAN+rVV10": {"on_each_member's_sign": {"agree": 3, "disagree": 0}, "on_each_pair's_order": {"agree": 3, "disagree": 0}, "mean_difference": -0.103, "mean_absolute_difference_as_percent_of_the_mean_size": 12.2, "mean_absolute_difference_in_changes_between_members_as_percent_of_their_mean_size": 4.1}, "RPBE against r²SCAN+rVV10": {"on_each_member's_sign": {"agree": 1, "disagree": 2}, "on_each_pair's_order": {"agree": 2, "disagree": 0, "too_close_to_tell": 1}, "mean_difference": 1.55, "mean_absolute_difference_as_percent_of_the_mean_size": 183.1, "mean_absolute_difference_in_changes_between_members_as_percent_of_their_mean_size": 23.1}}}, {"quantity": "the adsorption energy, in eV", "methods_and_checks": [{"for": ["Si(100)-(2×1), with one H on each dimer atom"], "about": "Plane-wave PAW DFT on slabs in the DFT code, with no zero-point terms. A learned potential proposed the structures, r²SCAN+rVV10 converged them, and any other method is a single point on those. This sort of step hasn't been checked against measurements. Where 17 of our saddles' energies from the gas were set against experiments, mostly for small molecules on silicon and metals, r²SCAN+rVV10 was off by 0.38 eV on average (70% of their mean size), and too low in 16. On the same structures the error was 0.30 eV (55%) in rev-vdW-DF2, 0.28 eV (51%) in RPBE. RPBE has no dispersion term, so can put a state that dispersion binds, as it does a large adsorbed molecule, far too high. The methods' agreement is therefore also counted without it."}, {"for": ["hydroxylated monoclinic HfO₂(-111), with 2.3 terminal OH and 2.3 bridging OH per nm²", "hydroxylated α-Al₂O₃(0001), with 15.3 bridging OH per nm²", "α-cristobalite SiO₂(101) with 4.9 single silanols per nm²", "β-Si₃N₄(0001) with 6.0 NH₂ and 6.0 NH per nm²"], "about": "Plane-wave PAW DFT on slabs in the DFT code, with no zero-point terms. A learned potential proposed the structures, r²SCAN+rVV10 converged them, and any other method is a single point on those. This sort of step missed our check against measurements. Against 4 measured apparent activation energies, of silanes with silica's OH and of water with Al–CH₃, with zero-point terms added, r²SCAN+rVV10 was off by 0.27 eV on average (31% of their mean size), and too low in 2. On the same structures the error was 0.26 eV (30%) in HSE06-D3(BJ), 0.28 eV (33%) in rev-vdW-DF2, 0.48 eV (56%) in RPBE. Of 5 differences over 0.3 eV between those cases, r²SCAN+rVV10 had the right sign in 3, and was off by 0.45 eV (55%) on average. One reference was measured in supercritical CO₂, and one is our slope through two measured rates. No barrier of a metal precursor, or on a nitride, was checked. As a rough test of energies, one molecule's ligand exchanges in r²SCAN+rVV10 released this share of a whole cycle's measured heat, which includes the film's condensation: 72% for Al₂O₃. RPBE has no dispersion term, so can put a state that dispersion binds, as it does a large adsorbed molecule, far too high. The methods' agreement is therefore also counted without it."}], "members": [{"member": "Si(100)-(2×1), with one H on each dimer atom", "r²SCAN+rVV10": -0.46, "HSE06-D3(BJ)": -0.84, "rev-vdW-DF2": -0.47, "RPBE": 0.37, "ωB97M-V": -0.62}, {"member": "hydroxylated monoclinic HfO₂(-111), with 2.3 terminal OH and 2.3 bridging OH per nm²", "note": "Its own record lists a doubt. In its adsorbed state a bond of the surface's own has already changed. Its largest rise ends at a product far above its lowest.", "r²SCAN+rVV10": -2.92, "HSE06-D3(BJ)": -3.57, "rev-vdW-DF2": -2.35, "RPBE": -0.14, "ωB97M-V": -3.28}, {"member": "hydroxylated α-Al₂O₃(0001), with 15.3 bridging OH per nm²", "note": "Its own record lists a doubt.", "r²SCAN+rVV10": -2.79, "HSE06-D3(BJ)": -3.44, "rev-vdW-DF2": -2.5, "RPBE": -0.49, "ωB97M-V": -3.13}, {"member": "α-cristobalite SiO₂(101) with 4.9 single silanols per nm²", "note": "Its own record lists a doubt.", "r²SCAN+rVV10": -1.05, "HSE06-D3(BJ)": -1.31, "rev-vdW-DF2": -0.86, "RPBE": 0.18, "ωB97M-V": -1.17}, {"member": "β-Si₃N₄(0001) with 6.0 NH₂ and 6.0 NH per nm²", "note": "Its own record lists a doubt. A deeper minimum, in which a bond had already parted, isn't counted. Its largest rise ends at a product far above its lowest.", "r²SCAN+rVV10": -1.19, "HSE06-D3(BJ)": -1.68, "rev-vdW-DF2": -0.98, "RPBE": 0.33, "ωB97M-V": -1.36}], "agreement": {"margin": 0.03, "all methods but RPBE": {"on_each_member's_sign": {"agree": 5, "disagree": 0}, "on_each_pair's_order": {"agree": 9, "disagree": 1}}, "all methods": {"on_each_member's_sign": {"agree": 2, "disagree": 3}, "on_each_pair's_order": {"agree": 8, "disagree": 2}}, "HSE06-D3(BJ) against r²SCAN+rVV10": {"on_each_member's_sign": {"agree": 5, "disagree": 0}, "on_each_pair's_order": {"agree": 10, "disagree": 0}, "mean_difference": -0.486, "mean_absolute_difference_as_percent_of_the_mean_size": 28.9, "mean_absolute_difference_in_changes_between_members_as_percent_of_their_mean_size": 15.8}, "rev-vdW-DF2 against r²SCAN+rVV10": {"on_each_member's_sign": {"agree": 5, "disagree": 0}, "on_each_pair's_order": {"agree": 9, "disagree": 1}, "mean_difference": 0.25, "mean_absolute_difference_as_percent_of_the_mean_size": 15.1, "mean_absolute_difference_in_changes_between_members_as_percent_of_their_mean_size": 18.9}, "ωB97M-V against r²SCAN+rVV10": {"on_each_member's_sign": {"agree": 5, "disagree": 0}, "on_each_pair's_order": {"agree": 10, "disagree": 0}, "mean_difference": -0.23, "mean_absolute_difference_as_percent_of_the_mean_size": 13.7, "mean_absolute_difference_in_changes_between_members_as_percent_of_their_mean_size": 9.9}, "RPBE against r²SCAN+rVV10": {"on_each_member's_sign": {"agree": 2, "disagree": 3}, "on_each_pair's_order": {"agree": 8, "disagree": 2}, "mean_difference": 1.73, "mean_absolute_difference_as_percent_of_the_mean_size": 103.0, "mean_absolute_difference_in_changes_between_members_as_percent_of_their_mean_size": 74.6}}}, {"quantity": "the reaction energy, in eV", "methods_and_checks": [{"for": ["Si(100)-(2×1), with one H on each dimer atom"], "about": "Plane-wave PAW DFT on slabs in the DFT code, with no zero-point terms. A learned potential proposed the structures, r²SCAN+rVV10 converged them, and any other method is a single point on those. This sort of step hasn't been checked against measurements. Where 17 of our saddles' energies from the gas were set against experiments, mostly for small molecules on silicon and metals, r²SCAN+rVV10 was off by 0.38 eV on average (70% of their mean size), and too low in 16. On the same structures the error was 0.30 eV (55%) in rev-vdW-DF2, 0.28 eV (51%) in RPBE. RPBE has no dispersion term, so can put a state that dispersion binds, as it does a large adsorbed molecule, far too high. The methods' agreement is therefore also counted without it."}, {"for": ["hydroxylated monoclinic HfO₂(-111), with 2.3 terminal OH and 2.3 bridging OH per nm²", "hydroxylated α-Al₂O₃(0001), with 15.3 bridging OH per nm²", "α-cristobalite SiO₂(101) with 4.9 single silanols per nm²", "β-Si₃N₄(0001) with 6.0 NH₂ and 6.0 NH per nm²"], "about": "Plane-wave PAW DFT on slabs in the DFT code, with no zero-point terms. A learned potential proposed the structures, r²SCAN+rVV10 converged them, and any other method is a single point on those. This sort of step missed our check against measurements. Against 4 measured apparent activation energies, of silanes with silica's OH and of water with Al–CH₃, with zero-point terms added, r²SCAN+rVV10 was off by 0.27 eV on average (31% of their mean size), and too low in 2. On the same structures the error was 0.26 eV (30%) in HSE06-D3(BJ), 0.28 eV (33%) in rev-vdW-DF2, 0.48 eV (56%) in RPBE. Of 5 differences over 0.3 eV between those cases, r²SCAN+rVV10 had the right sign in 3, and was off by 0.45 eV (55%) on average. One reference was measured in supercritical CO₂, and one is our slope through two measured rates. No barrier of a metal precursor, or on a nitride, was checked. As a rough test of energies, one molecule's ligand exchanges in r²SCAN+rVV10 released this share of a whole cycle's measured heat, which includes the film's condensation: 72% for Al₂O₃. RPBE has no dispersion term, so can put a state that dispersion binds, as it does a large adsorbed molecule, far too high. The methods' agreement is therefore also counted without it."}], "members": [{"member": "Si(100)-(2×1), with one H on each dimer atom", "r²SCAN+rVV10": 1.28, "HSE06-D3(BJ)": 0.86, "rev-vdW-DF2": 1.17, "RPBE": 1.84, "ωB97M-V": 1.15}, {"member": "hydroxylated monoclinic HfO₂(-111), with 2.3 terminal OH and 2.3 bridging OH per nm²", "note": "Its own record lists a doubt. Its largest rise ends at a product far above its lowest.", "r²SCAN+rVV10": -2.18, "HSE06-D3(BJ)": -2.58, "rev-vdW-DF2": -1.75, "RPBE": -0.34, "ωB97M-V": -2.54}, {"member": "hydroxylated α-Al₂O₃(0001), with 15.3 bridging OH per nm²", "note": "Its own record lists a doubt.", "r²SCAN+rVV10": -2.14, "HSE06-D3(BJ)": -2.57, "rev-vdW-DF2": -1.92, "RPBE": -0.63, "ωB97M-V": -2.45}, {"member": "α-cristobalite SiO₂(101) with 4.9 single silanols per nm²", "note": "Its own record lists a doubt. In RPBE another of its products lies lower.", "r²SCAN+rVV10": -0.75, "HSE06-D3(BJ)": -0.9, "rev-vdW-DF2": -0.62, "RPBE": 0.19, "ωB97M-V": -0.93}, {"member": "β-Si₃N₄(0001) with 6.0 NH₂ and 6.0 NH per nm²", "note": "Its own record lists a doubt. A deeper minimum, in which a bond had already parted, isn't counted. Its largest rise ends at a product far above its lowest.", "r²SCAN+rVV10": -1.02, "HSE06-D3(BJ)": -1.54, "rev-vdW-DF2": -0.83, "RPBE": 0.49, "ωB97M-V": -1.36}], "agreement": {"margin": 0.03, "all methods but RPBE": {"on_each_member's_sign": {"agree": 5, "disagree": 0}, "on_each_pair's_order": {"agree": 9, "disagree": 1}}, "all methods": {"on_each_member's_sign": {"agree": 3, "disagree": 2}, "on_each_pair's_order": {"agree": 8, "disagree": 2}}, "HSE06-D3(BJ) against r²SCAN+rVV10": {"on_each_member's_sign": {"agree": 5, "disagree": 0}, "on_each_pair's_order": {"agree": 9, "disagree": 0, "too_close_to_tell": 1}, "mean_difference": -0.384, "mean_absolute_difference_as_percent_of_the_mean_size": 26.1, "mean_absolute_difference_in_changes_between_members_as_percent_of_their_mean_size": 9.3}, "rev-vdW-DF2 against r²SCAN+rVV10": {"on_each_member's_sign": {"agree": 5, "disagree": 0}, "on_each_pair's_order": {"agree": 9, "disagree": 1}, "mean_difference": 0.172, "mean_absolute_difference_as_percent_of_the_mean_size": 14.7, "mean_absolute_difference_in_changes_between_members_as_percent_of_their_mean_size": 14.1}, "ωB97M-V against r²SCAN+rVV10": {"on_each_member's_sign": {"agree": 5, "disagree": 0}, "on_each_pair's_order": {"agree": 10, "disagree": 0}, "mean_difference": -0.264, "mean_absolute_difference_as_percent_of_the_mean_size": 17.9, "mean_absolute_difference_in_changes_between_members_as_percent_of_their_mean_size": 7.5}, "RPBE against r²SCAN+rVV10": {"on_each_member's_sign": {"agree": 3, "disagree": 2}, "on_each_pair's_order": {"agree": 8, "disagree": 2}, "mean_difference": 1.27, "mean_absolute_difference_as_percent_of_the_mean_size": 86.3, "mean_absolute_difference_in_changes_between_members_as_percent_of_their_mean_size": 37.7}}}]}